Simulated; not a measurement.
{"formula": "BaSnS2", "space_group": "P2_1/c", "property": "surface energy and band edges", "of": {"face": "(1 0 0)", "termination": "Sn, with S at 0.19 Å beneath it as cut"}, "method": {"name": "r²SCAN+rVV10 on a slab", "program": "dft"}, "notes": ["The cut breaks 5.3 Ba–S (3.19 Å) and 5.3 Sn–S (2.52 Å) bonds per nm², for the two new faces together.", "The slab is bare and stoichiometric. A learned potential (PET-OMat) chose its cut and starting positions, from which r²SCAN+rVV10 relaxed it, with its middle held.", "The values leave out spin–orbit coupling.", "The remaining notes are on the crystal's structure and ground state.", "The gap in r²SCAN+rVV10 is typically 20 to 30% too narrow, by our tests."], "caution": "Some of these results are doubtful; see the notes after them.", "values": {"surface_energy_J_per_m2": null, "ionisation_energy_eV": null, "electron_affinity_eV": null}, "structure": {"cell": {"a": 6.102, "b": 12.155, "c": 6.262, "beta": 97.26}, "sites": [["Ba", "4e", 0.063, 0.1188, 0.2594], ["Sn", "4e", 0.4527, 0.6317, 0.6979], ["S", "4e", 0.1311, 0.125, 0.7669], ["S", "4e", 0.4221, 0.6605, 0.1061]], "relaxed_in": "r²SCAN+rVV10", "starting_structure": "a measured one from the Crystallography Open Database", "slab": {"atoms": 32, "thickness_A": 12.1, "surface_cell": {"a": 6.26, "b": 12.15, "gamma": 90.0}}}, "ground_state": {"method": "r²SCAN+rVV10", "program": "dft", "energy_above_hull_meV_per_atom": 0, "magnetic_order": "none"}, "notes_on_the_results": {"notes": ["More than 3.5 Å below the face, neighbouring atoms move 1.0 Å against each other as the slab relaxes, so it may no longer be a piece of this crystal. So its figures are unreliable, and none is given as a value."], "on_the_method": {"known_error": "None applies, since it gives no value."}}, "run_times": {"this_property": ["The learned potential PET-OMat, first guess at the structure, which DFT may not use (16 atoms): 7 s on 4 vCPUs (Intel Xeon).", "The learned potential PET-OMat, screening and relaxations of candidate slabs, 3 runs (at most 128 atoms): from 67 s (1 face) to 4.4 min (14 faces) on 16 vCPUs (AMD EPYC), summing to 6.7 min.", "r²SCAN+rVV10 relaxation in a fixed cell, 7 runs (cell with vacuum): from 7 s (16 atoms, 9 k-points, 7 steps) to 34 s (48 atoms, 6 k-points, 6 steps) on 16 vCPUs, summing to 2.4 min.", "r²SCAN+rVV10 single point, 7 runs (cell with vacuum): from 5 s (16 atoms, 16 k-points) to 34 s (48 atoms, 8 k-points) on 16 vCPUs, summing to 2.3 min.", "r²SCAN+rVV10 single point, 6 runs: from 11 s (16 atoms, 4 k-points, cell with vacuum) to 28 s (16 atoms, 32 k-points) on 4 vCPUs, summing to 1.8 min.", "r²SCAN+rVV10 single point with band energies, 3 runs (cell with vacuum): from 32 s (32 atoms, 16 k-points, bands at 20 k-points) to 56 s (48 atoms, 8 k-points, bands at 14 k-points) on 16 vCPUs, summing to 2.1 min.", "r²SCAN+rVV10 single point with band energies, 2 runs (16 atoms, bands at 1 k-point): 9 s (20 k-points) and 10 s (18 k-points) on 4 vCPUs (AMD EPYC).", "HSE06 single point with band energies (16 atoms, 20 k-points, bands at 4 k-points): 26 s on 16 vCPUs (AMD EPYC).", "HSE06 single point, 3 runs (cell with vacuum): from 7 s (16 atoms, 4 k-points) to 33 s (32 atoms, 2 k-points) on 16 vCPUs, summing to 55 s.", "Together these used 4.1 vCPU-hours.", "These runs were for 4 cuts of its faces together."]}}